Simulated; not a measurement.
{"film": "amorphous InGaZnO₄ (cooled at 270 K/ps)", "defect": "none", "method": "Plane-wave PAW DFT in VASP 6.6.1, with the potentials In_d, Ga_d_GW, Zn, O and H, at 450 eV, in a periodic amorphous cell of about 72 metal atoms, made self-consistent at the one k-point (¼, ¼, ¼). Each run begins with a rough one in PBEsol, which in a charged cell gives a BRMIX warning, as it starts from neutral atoms. Every run is a single point at a structure that r²SCAN relaxed in our DFT code, in a cell that a learned potential had quenched. The O K edge is the absorption of X-rays by one O's 1s electron, in the dipole approximation, as the mean of three polarisations. The cell is made self-consistent, without spin, with a whole 1s electron or half of one taken from that O and from the cell, in the meta-GGA r²SCAN or LAK. With that density held, the empty levels are found at four special k-points. A line's energy is its level, plus the cost in total energy of the whole hole in the same functional, plus one constant for each method, which puts crystalline ZnO's highest peak at 537.6 eV, the median of seven published spectra, which span 1.1 eV. Lines are Gaussians, 1 eV wide at half height, and there are no vibrations or excitations of a second electron. Everything is for 528 to 548 eV. The edge is where the cross-section first reaches 0.25 Mb, the mean energy is weighted by it, and a peak is a maximum that stands out by 3% of the highest. An initial-state shift is the depth of r²SCAN's 1s level with no hole, less the mean in the perfect cell. The O were drawn at random. In, Ga and Zn count as bonded to O within 2.65, 2.35 and 2.5 Å, and to H within 2.45, 2.2 and 2.25, and H to O within 1.3.", "film's_making": "The film is modelled by 8 cubic, periodic and stoichiometric cells of 168 atoms, with no surface and no hydrogen of their own. A learned potential cooled each from a melt, at 270 K/ps from 1,900 to 700 K, at no pressure. r²SCAN relaxed the cells to zero pressure, though a cube keeps a shear stress of about 1 GPa, and aged them: it put a vacancy (neutral, and +2) or a proton at each O, or a hydride beside each metal atom, relaxed, undid that and relaxed again, and kept any form that was over 0.04 eV lower with no O–O or metal–metal bond. A wider search can still find lower ones. A sputtered or ALD film isn't made so, and its structure may differ.", "known_errors": "At three sites in r²SCAN with a whole hole, a 3×3×3 mesh in place of the four k-points changed the cross-section by 1% on average, and moved the edge and peaks by at most 0.1 eV, though a faint peak can come or go. No larger cell was tried, and no second code has repeated a spectrum.", "lab_check": "Six measured peaks of crystalline β-Ga₂O₃, In₂O₃ and Mg(OH)₂ were compared with our nearest ones. On the scale that we had fixed beforehand, from the highest peaks of ZnO and MgO, r²SCAN's with a whole hole were 1.0 eV off on average, or 30% of the peaks' spacing, which misses our bar of 15%. That matched different peaks of MgO, so after seeing the spectra we set the scale here on ZnO alone. On it the miss is 0.5 eV (15%) with a whole hole in either functional, which is no fresh test. Half a hole does as well on the oxides, but gives no separate first peak in the hydroxide. The heights weren't checked, and we found no measured spectrum of a film like these or of a defect.", "series": "O K edges: perfect cells of amorphous InGaZnO₄ (cooled at 270 K/ps)", "cell": {"name": "cell 5", "atoms": "In24 Ga24 Zn24 O96", "side_Å": 12.91, "film's_density_g/cm³": 5.75}, "atoms": [{"O": "atom 164", "neighbours_(and_how_many_O_each_metal_has)": "Zn at 1.97 Å (4 O), In at 2.07 Å (5 O), Zn at 2.07 Å (4 O), In at 2.20 Å (5 O)", "initial-state_shift_in_r²SCAN_eV": 0.61, "cross-section_in_Mb_at_every_0.5_eV_from_528_eV": {"r²SCAN, whole hole": "0.00 0.00 0.00 0.00 0.00 0.00 0.04 0.13 0.29 0.48 0.75 0.96 0.91 0.88 0.87 0.80 0.99 1.20 1.08 0.87 0.69 0.55 0.47 0.44 0.41 0.36 0.34 0.31 0.30 0.32 0.35 0.39 0.38 0.35 0.36 0.37 0.37 0.37 0.38 0.42 0.44"}, "peaks_in_eV_(and_Mb)": {"r²SCAN, whole hole": "533.6 (0.97), 536.5 (1.21), 543.7 (0.39)", "r²SCAN, half a hole": "533.8 (0.95), 536.9 (1.47), 543.4 (0.47)", "LAK, whole hole": "533.5 (0.94), 536.4 (1.18), 543.6 (0.38)"}, "edge_eV": {"r²SCAN, whole hole": 531.9, "r²SCAN, half a hole": 531.89, "LAK, whole hole": 531.83}, "mean_energy_eV": {"r²SCAN, whole hole": 538.4, "r²SCAN, half a hole": 538.61, "LAK, whole hole": 538.34}}, {"O": "atom 74", "neighbours_(and_how_many_O_each_metal_has)": "Ga at 1.85 Å (4 O), In at 2.06 Å (5 O), In at 2.14 Å (6 O)", "initial-state_shift_in_r²SCAN_eV": -0.04, "cross-section_in_Mb_at_every_0.5_eV_from_528_eV": {"r²SCAN, whole hole": "0.00 0.00 0.00 0.00 0.00 0.01 0.03 0.11 0.29 0.61 0.85 0.91 0.90 0.84 0.73 0.69 0.69 0.63 0.56 0.55 0.52 0.53 0.67 0.86 0.98 0.91 0.73 0.56 0.44 0.34 0.29 0.29 0.32 0.34 0.38 0.39 0.36 0.32 0.28 0.27 0.29"}, "peaks_in_eV_(and_Mb)": {"r²SCAN, whole hole": "533.5 (0.91), 540.1 (0.98), 545.3 (0.39)", "r²SCAN, half a hole": "534.4 (0.90), 540.3 (1.15), 544.9 (0.46)", "LAK, whole hole": "533.4 (0.88), 540.1 (0.92), 545.3 (0.38)"}, "edge_eV": {"r²SCAN, whole hole": 531.92, "r²SCAN, half a hole": 531.8, "LAK, whole hole": 531.89}, "mean_energy_eV": {"r²SCAN, whole hole": 538.6, "r²SCAN, half a hole": 538.86, "LAK, whole hole": 538.59}}, {"O": "atom 160", "neighbours_(and_how_many_O_each_metal_has)": "Ga at 1.95 Å (5 O), Zn at 2.02 Å (5 O), Zn at 2.04 Å (4 O), In at 2.25 Å (5 O)", "initial-state_shift_in_r²SCAN_eV": -0.05, "cross-section_in_Mb_at_every_0.5_eV_from_528_eV": {"r²SCAN, whole hole": "0.00 0.00 0.00 0.00 0.00 0.01 0.05 0.14 0.29 0.51 0.77 0.98 0.99 0.90 0.80 0.70 0.67 0.65 0.63 0.65 0.70 0.73 0.72 0.70 0.67 0.62 0.57 0.61 0.63 0.58 0.52 0.47 0.44 0.40 0.35 0.31 0.31 0.32 0.31 0.32 0.32"}, "peaks_in_eV_(and_Mb)": {"r²SCAN, whole hole": "533.7 (1.01), 538.6 (0.73), 541.8 (0.64)", "r²SCAN, half a hole": "534.1 (0.99), 538.9 (0.87), 541.6 (0.82)", "LAK, whole hole": "533.6 (0.95), 538.4 (0.71), 541.8 (0.62)"}, "edge_eV": {"r²SCAN, whole hole": 531.88, "r²SCAN, half a hole": 531.72, "LAK, whole hole": 531.79}, "mean_energy_eV": {"r²SCAN, whole hole": 538.7, "r²SCAN, half a hole": 538.96, "LAK, whole hole": 538.69}}, {"O": "atom 77", "neighbours_(and_how_many_O_each_metal_has)": "Ga at 1.84 Å (4 O), Zn at 1.94 Å (4 O), Zn at 1.97 Å (4 O), In at 2.52 Å (6 O)", "initial-state_shift_in_r²SCAN_eV": 0.42, "cross-section_in_Mb_at_every_0.5_eV_from_528_eV": {"r²SCAN, whole hole": "0.00 0.00 0.00 0.00 0.00 0.00 0.01 0.04 0.10 0.23 0.46 0.76 1.06 1.26 1.43 1.25 0.98 0.91 0.80 0.71 0.71 0.70 0.63 0.52 0.42 0.35 0.31 0.31 0.31 0.34 0.37 0.36 0.35 0.36 0.37 0.37 0.34 0.31 0.33 0.34 0.32"}, "peaks_in_eV_(and_Mb)": {"r²SCAN, whole hole": "535.0 (1.44), 545.2 (0.38)", "r²SCAN, half a hole": "535.3 (1.42), 538.2 (1.02), 544.8 (0.46)", "LAK, whole hole": "535.0 (1.41), 545.2 (0.37)"}, "edge_eV": {"r²SCAN, whole hole": 532.55, "r²SCAN, half a hole": 532.67, "LAK, whole hole": 532.48}, "mean_energy_eV": {"r²SCAN, whole hole": 538.37, "r²SCAN, half a hole": 538.68, "LAK, whole hole": 538.31}}, {"O": "atom 137", "neighbours_(and_how_many_O_each_metal_has)": "Ga at 1.87 Å (4 O), Zn at 2.01 Å (4 O), Zn at 2.08 Å (4 O), In at 2.30 Å (6 O)", "initial-state_shift_in_r²SCAN_eV": 0.6, "cross-section_in_Mb_at_every_0.5_eV_from_528_eV": {"r²SCAN, whole hole": "0.00 0.00 0.00 0.00 0.00 0.00 0.01 0.02 0.09 0.24 0.46 0.68 0.85 1.16 1.55 1.57 1.33 1.03 0.72 0.57 0.55 0.57 0.55 0.50 0.50 0.51 0.51 0.47 0.38 0.34 0.36 0.32 0.28 0.27 0.28 0.28 0.26 0.29 0.32 0.33 0.33"}, "peaks_in_eV_(and_Mb)": {"r²SCAN, whole hole": "535.2 (1.62)", "r²SCAN, half a hole": "535.8 (1.82)", "LAK, whole hole": "535.2 (1.57)"}, "edge_eV": {"r²SCAN, whole hole": 532.53, "r²SCAN, half a hole": 532.52, "LAK, whole hole": 532.47}, "mean_energy_eV": {"r²SCAN, whole hole": 538.27, "r²SCAN, half a hole": 538.59, "LAK, whole hole": 538.22}}, {"O": "atom 95", "neighbours_(and_how_many_O_each_metal_has)": "Ga at 1.83 Å (4 O), Ga at 1.93 Å (5 O), Ga at 2.08 Å (5 O)", "initial-state_shift_in_r²SCAN_eV": 0.14, "cross-section_in_Mb_at_every_0.5_eV_from_528_eV": {"r²SCAN, whole hole": "0.00 0.00 0.00 0.00 0.00 0.00 0.02 0.06 0.17 0.35 0.62 0.86 0.99 0.95 0.85 0.89 1.01 0.93 0.72 0.61 0.54 0.54 0.65 0.79 0.78 0.69 0.64 0.55 0.44 0.37 0.36 0.33 0.30 0.32 0.38 0.39 0.38 0.38 0.38 0.41 0.44"}, "peaks_in_eV_(and_Mb)": {"r²SCAN, whole hole": "534.1 (0.99), 536.1 (1.02), 539.7 (0.81)", "r²SCAN, half a hole": "534.1 (1.03), 536.1 (1.09), 539.6 (0.89), 540.9 (0.89)", "LAK, whole hole": "534.2 (0.93), 536.1 (0.99), 539.7 (0.76)"}, "edge_eV": {"r²SCAN, whole hole": 532.25, "r²SCAN, half a hole": 532.41, "LAK, whole hole": 532.18}, "mean_energy_eV": {"r²SCAN, whole hole": 538.78, "r²SCAN, half a hole": 539.11, "LAK, whole hole": 538.78}}, {"O": "atom 148", "neighbours_(and_how_many_O_each_metal_has)": "Zn at 2.07 Å (4 O), In at 2.12 Å (6 O), In at 2.15 Å (6 O), In at 2.17 Å (5 O)", "initial-state_shift_in_r²SCAN_eV": 0.18, "cross-section_in_Mb_at_every_0.5_eV_from_528_eV": {"r²SCAN, whole hole": "0.00 0.00 0.00 0.00 0.00 0.01 0.03 0.13 0.36 0.66 0.90 1.03 1.02 0.88 0.80 0.72 0.61 0.59 0.63 0.62 0.58 0.63 0.70 0.76 0.80 0.69 0.53 0.43 0.40 0.36 0.30 0.27 0.27 0.29 0.31 0.29 0.28 0.30 0.34 0.39 0.39"}, "peaks_in_eV_(and_Mb)": {"r²SCAN, whole hole": "533.7 (1.05), 537.2 (0.64), 539.9 (0.80)", "r²SCAN, half a hole": "533.7 (1.12), 535.2 (0.91), 539.8 (1.01)", "LAK, whole hole": "533.7 (1.01), 537.2 (0.62), 539.9 (0.74)"}, "edge_eV": {"r²SCAN, whole hole": 531.8, "r²SCAN, half a hole": 531.63, "LAK, whole hole": 531.7}, "mean_energy_eV": {"r²SCAN, whole hole": 538.32, "r²SCAN, half a hole": 538.47, "LAK, whole hole": 538.29}}, {"O": "atom 102", "neighbours_(and_how_many_O_each_metal_has)": "Ga at 1.84 Å (4 O), Ga at 1.91 Å (5 O), Zn at 2.02 Å (5 O)", "initial-state_shift_in_r²SCAN_eV": -0.6, "cross-section_in_Mb_at_every_0.5_eV_from_528_eV": {"r²SCAN, whole hole": "0.00 0.00 0.00 0.00 0.00 0.01 0.04 0.10 0.20 0.32 0.49 0.73 0.96 0.99 0.93 0.91 0.88 0.74 0.67 0.73 0.76 0.73 0.71 0.72 0.66 0.54 0.48 0.48 0.46 0.41 0.38 0.41 0.47 0.50 0.52 0.54 0.51 0.40 0.32 0.30 0.34"}, "peaks_in_eV_(and_Mb)": {"r²SCAN, whole hole": "534.3 (1.00), 537.9 (0.76), 545.5 (0.54)", "r²SCAN, half a hole": "535.6 (1.03), 539.5 (0.87), 545.4 (0.65)", "LAK, whole hole": "534.3 (0.99), 537.9 (0.73), 545.5 (0.54)"}, "edge_eV": {"r²SCAN, whole hole": 532.21, "r²SCAN, half a hole": 532.29, "LAK, whole hole": 532.18}, "mean_energy_eV": {"r²SCAN, whole hole": 538.96, "r²SCAN, half a hole": 539.34, "LAK, whole hole": 538.95}}], "mean_spectrum_of_those_atoms": {"cross-section_in_Mb_at_every_0.5_eV_from_528_eV": {"r²SCAN, whole hole": "0.00 0.00 0.00 0.00 0.00 0.01 0.03 0.09 0.22 0.43 0.66 0.86 0.96 0.98 0.99 0.94 0.90 0.84 0.73 0.66 0.63 0.62 0.64 0.66 0.65 0.58 0.51 0.47 0.42 0.38 0.36 0.36 0.35 0.36 0.37 0.37 0.35 0.34 0.33 0.35 0.36", "r²SCAN, half a hole": "0.00 0.00 0.00 0.00 0.01 0.02 0.06 0.13 0.24 0.40 0.59 0.78 0.90 0.93 0.98 1.06 1.07 1.00 0.93 0.85 0.79 0.78 0.80 0.82 0.80 0.74 0.69 0.62 0.54 0.49 0.47 0.45 0.43 0.43 0.43 0.42 0.40 0.39 0.39 0.40 0.40", "LAK, whole hole": "0.00 0.00 0.00 0.00 0.00 0.01 0.03 0.11 0.25 0.44 0.67 0.85 0.93 0.97 0.97 0.91 0.87 0.79 0.69 0.64 0.61 0.59 0.60 0.63 0.62 0.56 0.50 0.46 0.41 0.38 0.36 0.35 0.35 0.35 0.36 0.36 0.34 0.33 0.33 0.34 0.35"}, "peaks_in_eV_(and_Mb)": {"r²SCAN, whole hole": "534.9 (1.00), 539.7 (0.67)", "r²SCAN, half a hole": "535.8 (1.08), 539.6 (0.82)", "LAK, whole hole": "534.8 (0.98), 539.7 (0.63)"}, "edge_eV": {"r²SCAN, whole hole": 532.07, "r²SCAN, half a hole": 532.02, "LAK, whole hole": 532.01}, "mean_energy_eV": {"r²SCAN, whole hole": 538.55, "r²SCAN, half a hole": 538.83, "LAK, whole hole": 538.53}}, "run_times": ["r²SCAN ground state, with core levels and field gradients, in VASP (168 atoms): 610 s on 16 vCPUs (Intel Xeon).", "r²SCAN single point with a core hole, and its absorption at that density, in VASP, 8 runs (168 atoms): 1,905 to 2,981 s each on 16 vCPUs (AMD EPYC, Intel Xeon).", "r²SCAN single point with half a core hole, and its absorption at that density, in VASP, 8 runs (168 atoms): 1,616 to 3,178 s each on 16 vCPUs (AMD EPYC, Intel Xeon).", "LAK single point with a core hole, and its absorption at that density, in VASP, 8 runs (168 atoms): 2,234 to 3,345 s each on 16 vCPUs (AMD EPYC, Intel Xeon).", "LAK ground state, with core levels and field gradients, in VASP (168 atoms): 914 s on 16 vCPUs (AMD EPYC)."]}